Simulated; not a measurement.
{"formula": "Cs2Cu5Se4", "space_group": "Cmcm", "property": "relaxed structure and formation energy", "method": {"name": "r²SCAN", "program": "dft", "known_error": "On compounds other than oxides and halides in our tests, it missed measured formation enthalpies by 0.06 eV per atom and volumes by 1.6% on average. Its competing phases and elements may have used any of our builds. Put on one zero, their energies agreed within 0.13 meV per atom in nine of ten, but about one magnetic run in fifty ended in another state."}, "notes": ["A learned potential took the relaxation's first steps, and DFT finished it. No distortion of lower symmetry was looked for, except any that an order of spins or orbitals brings, so the crystal may be unstable against one.", "The hull is built from a list of measured and predicted phases of these elements, in the same method. Most of those were relaxed by a learned potential and then loosely by DFT, which in a few left the potential's cell as it was.", "In our tests the cohesive energies of 22 transition metals missed by 0.4 eV per atom on average, and a compound carries its elements' errors in proportion.", "The states at the Fermi level are averaged over about 0.1 eV.", "A label such as Cs1 counts that element's sites, in the structure's order.", "The formation energy is relative to bcc Cs, fcc Cu and trigonal Se.", "Our list of phases has no other structure of this formula, so none was compared."], "values": {"formation_energy_eV_per_atom": -0.587, "energy_above_hull_meV_per_atom": 12, "cohesive_energy_eV_per_atom": 3.4, "band_gap_eV": 0.0, "states_at_fermi_level_per_eV_per_atom": 0.37, "unenhanced_sommerfeld_coefficient_mJ_per_K2_per_mol_of_atoms": 0.86, "density_g_per_cm3": 5.8, "volume_Å3_per_atom": 23.42, "magnetic_order": "none", "dimensions_of_bonding": 3, "is_polar": false, "nearest_neighbours_Å": {"Cu–Se": 2.36, "Cs–Se": 3.58}, "neighbours": {"Cs1": "8 Se (4 at 3.69 and 4 at 3.88 Å) and 2 Cu at 3.71 Å [CsSe₈ cube]", "Cs2": "8 Se (2 at 3.58, 4 at 3.65 and 2 at 3.75 Å) [CsSe₈ cube]", "Cu1": "3 Se (2 at 2.36 and 1 at 2.38 Å) and 4 Cu at 2.64 Å", "Cu2": "4 Se (2 at 2.43, 1 at 2.48 and 1 at 2.76 Å) and 4 Cu (2 at 2.63 and 2 at 2.83 Å) [CuSe₄ tetrahedron, uneven bonds, angles 100 to 115°]", "Cu3": "4 Se (1 at 2.36, 2 at 2.59 and 1 at 2.79 Å) and 5 Cu (1 at 2.41, 2 at 2.64 and 2 at 2.83 Å) [CuSe₄ tetrahedron, uneven bonds, angles 100 to 119°]", "Se1": "4 Cu (2 at 2.36 and 2 at 2.79 Å, the nearest two 115° apart) and 6 Cs (2 at 3.75 and 4 at 3.88 Å)", "Se2": "7 Cu (1 at 2.38, 4 at 2.59 and 2 at 2.76 Å) and 2 Cs at 3.58 Å", "Se3": "4 Cu (1 at 2.36, 2 at 2.43 and 1 at 2.48 Å) and 4 Cs (2 at 3.65 and 2 at 3.69 Å)"}, "shortest_distances_of_other_pairs_Å": {"Cs–Cs": 3.98}, "lowest_mixture_of_other_formulas": [{"formula": "CsCu2Se2", "space_group": "I4/mmm", "share_of_atoms": 0.909, "formation_energy_eV_per_atom": -0.659, "structure_is_by_analogy": true}, {"formula": "Cu", "share_of_atoms": 0.091}], "energy_above_that_mixture_meV_per_atom": 12}, "structure": {"cell": {"a": 3.982, "b": 19.602, "c": 13.2}, "sites": [["Cs", "4a", 0, 0, 0], ["Cs", "4c", 0, 0.1399, 0.25], ["Cu", "4c", 0, 0.9132, 0.25], ["Cu", "8f", 0, 0.216, 0.5414], ["Cu", "8f", 0, 0.3496, 0.1586], ["Se", "4c", 0, 0.4778, 0.25], ["Se", "4c", 0, 0.7916, 0.25], ["Se", "8f", 0, 0.3418, 0.5196]], "relaxed_in": "r²SCAN", "before_relaxation": {"source": "a calculated one from the Materials Project", "space_group": "Cmcm", "cell": {"a": 3.991, "b": 19.563, "c": 13.173}, "sites": [["Cs", "4a", 0, 0, 0], ["Cs", "4c", 0, 0.1407, 0.25], ["Cu", "4c", 0, 0.9144, 0.25], ["Cu", "8f", 0, 0.2158, 0.5425], ["Cu", "8f", 0, 0.3522, 0.1585], ["Se", "4c", 0, 0.4786, 0.25], ["Se", "4c", 0, 0.7926, 0.25], ["Se", "8f", 0, 0.3417, 0.5196]]}}, "notes_on_the_results": {"notes": ["Through its 3 Se, Cu1 shares edges with 4 Cu, and corners with 4 Cu (Cu–Se–Cu 93 to 115°). Through its 4 Se, Cu2 shares edges with 4 Cu, and corners with 7 Cu (Cu–Se–Cu 93 to 174°). Through its 4 Se, Cu3 shares a face with 1 Cu, edges with 4 Cu, and corners with 7 Cu (Cu–Se–Cu 100 to 128°). That count leaves out Cs.", "No lower state came from starting with parallel spins.", "Its Fermi level lies about 0.4 eV below a gap of about 1.0 eV, with 2 holes between them for every 22 atoms."]}, "run_times": {"relaxation_and_ground_state": ["r²SCAN single point (22 atoms, 20 k-points, spin-polarised): 36 s on 4 vCPUs (AMD EPYC).", "r²SCAN single point, 4 runs (22 atoms): from 12 s (81 k-points, light settings) to 26 s (180 k-points) on 16 vCPUs (AMD EPYC), summing to 73 s.", "r²SCAN relaxation (22 atoms, 80 k-points, 6 steps): 36 s on 16 vCPUs (AMD EPYC).", "r²SCAN single point with band energies (22 atoms, 80 k-points, bands at 122 k-points): 51 s on 16 vCPUs (AMD EPYC).", "Together these used 45 vCPU-minutes."]}}